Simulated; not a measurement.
{"formula": "K2SrNpSe4", "space_group": "P2/m", "property": "orbital make-up of the electronic states", "method": {"name": "r²SCAN+rVV10, with Löwdin's projections of the states", "program": "our DFT code", "known_error": "In our tests on 61 crystals, our DFT code and VASP agreed within 0.05 eV on a centre and 1 point on a share nine times in ten, but another choice of orbitals often changes a share by 10 to 60% of itself, and typically moves a centre by 0.1 eV, or by 0.3 for an early metal's d and 0.7 for a metal's p."}, "notes": ["Our DFT code projects the states on free atoms' orbitals, made orthogonal by Löwdin's method, and our own script averages over energy, so counts and shares are approximate.", "A shell's centre is the mean energy of the middle 80% of its filled states, over all its element's atoms, and its marks are the means around their 10% and 90% points. Its count includes its share of the bonds, so a formally empty shell has one too.", "Energies are from the valence-band top, and states are counted down to −12 eV, or −17 for K 3p, Np 6d and Se 4p. A shell may have gaps between its marks, so its centre is a mean and needn't be a level. Weight in a distant band can pull a mark far out, and the centre too.", "In reality the 5f states of Np are much changed by spin–orbit coupling and by correlation, which are left out, so their figures are only a rough guide.", "The shares of the highest filled and the lowest empty state are means over any states that are degenerate with them. Those within 0.3 eV can differ, since a flatter band nearby can outweigh that state.", "The rest of the states lies in shells that aren't named, such as most elements' outer s, or in no orbital, as between the atoms. Most metals' empty p shells aren't projected on, so their neighbours' counts and shares take in part of that weight.", "The empty d shell of Sr is projected on for the shares, and not for the counts.", "The d shells of Sr and Np are wide enough to take in part of the neighbours' states, so their weight in the filled states can be too high.", "These states are calculated without spin–orbit coupling, which would split Se 4p.", "The remaining notes are on the crystal's structure and ground state.", "A partly filled 5f shell has several states in r²SCAN, and a calculation can end in one that is up to 0.1 eV per atom above the lowest, with another gap and another ranking of the magnetic orders.", "The ground state's moments on neptunium are the spins alone, without the orbital moments that spin–orbit coupling brings. The real moments on neptunium, and their order, may be quite different, or they may vanish.", "r²SCAN puts the filled 5f levels of neptunium too high and the empty ones too low, so the real gap may be much wider than r²SCAN's.", "With spin–orbit coupling a gap in r²SCAN+rVV10 is usually too narrow, so it needn't be nearer the real one than the gap without.", "r²SCAN+rVV10 can choose the wrong magnetic order, or give one to a crystal that really has none."], "values": {"filled_shells": {"K 3p": {"electrons_per_atom": 6.0, "centre_eV": -13.08, "lower_mark_eV": -13.5, "upper_mark_eV": -12.5}, "Np 6d": {"electrons_per_atom": 2.3, "centre_eV": null, "lower_mark_eV": null, "upper_mark_eV": -1.2}, "Np 5f": {"electrons_per_atom": 3.9, "centre_eV": -0.68, "lower_mark_eV": -1.4, "upper_mark_eV": -0.2}, "Se 4p": {"electrons_per_atom": 4.9, "centre_eV": -1.33, "lower_mark_eV": -2.4, "upper_mark_eV": -0.4}}, "shares_within_0.3_eV_of_the_valence_band_top_percent": {"Se 4p": 48, "Np 5f": 48, "Sr 4d": 2, "Np 6d": 1, "the rest": 2}, "shares_within_0.3_eV_of_the_conduction_band_bottom_percent": {"Np 5f": 80, "Se 4p": 14, "Sr 4d": 2, "Np 6d": 1, "the rest": 3}, "shares_of_the_highest_filled_state_percent": {"Se 4p": 68, "Np 5f": 30, "the rest": 2}, "shares_of_the_lowest_empty_state_percent": {"Np 5f": 84, "Se 4p": 8, "Np 6d": 5, "Sr 4d": 1, "the rest": 2}}, "structure": {"cell": {"a": 7.542, "b": 4.331, "c": 7.915, "beta": 108.1}, "sites": [["K", "1a", 0, 0, 0], ["K", "1e", 0.5, 0.5, 0], ["Sr", "1f", 0, 0.5, 0.5], ["Np", "1g", 0.5, 0, 0.5], ["Se", "2m", 0.2643, 0, 0.7128], ["Se", "2n", 0.282, 0.5, 0.2909]], "relaxed_in": "r²SCAN+rVV10", "starting_structure": "a calculated one from the Alexandria database"}, "ground_state": {"method": "r²SCAN+rVV10", "program": "our DFT code", "energy_above_hull_meV_per_atom": 9, "magnetic_order": "antiferromagnetic"}, "notes_on_the_results": {"notes": ["Part of Np 6d lies far down, among the s bands, which pull its lower mark down to −11.4 eV, and can pull its centre too, which comes out at −3.16 eV, so neither is given as a value.", "The highest energy at which K 3p holds most of the states is −12.59 eV, and the next band begins 0.50 eV above that."]}, "run_times": {"this_property": ["Our DFT code, r²SCAN+rVV10 single point with density of states, 2 runs (16 atoms, 48 k-points, 448-point k-mesh for the density of states, spin-polarised): 5.4 min each on 16 vCPUs (Intel Xeon).", "Of these, the runs added for the analysis of the shells (methods run: r²SCAN+rVV10) used 87 vCPU-minutes.", "Of these, the runs added for the analysis of the band edges (methods run: r²SCAN+rVV10) used 86 vCPU-minutes.", "A calculation may also rest on runs that weren't added for it."]}}